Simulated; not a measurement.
{"formula": "In3GaSb4", "space_group": "P-43m", "property": "relaxed structure and formation energy", "method": {"name": "r²SCAN+rVV10", "program": "dft", "known_error": "On compounds with a large volume per atom in our tests, it missed measured formation enthalpies by 0.06 eV per atom and volumes by 1.7% on average. Its competing phases and elements may have used one too. Put on one zero, their energies agreed within 0.13 meV per atom in nine of ten, but about one magnetic run in fifty ended in another state."}, "notes": ["A learned potential took the relaxation's first steps, and DFT finished it. No distortion of lower symmetry was looked for, except any that an order of spins or orbitals brings, so the crystal may be unstable against one.", "The values with spin–orbit coupling rest on a further run, with no atom moved. All the others leave it out.", "The hull is built from a list of measured and predicted phases of these elements, in the same method. Most of those were relaxed by a learned potential and then loosely by DFT, which in a few left the potential's cell as it was.", "The formation energy is relative to fcc In, α-Ga and rhombohedral Sb.", "With spin–orbit coupling a gap in r²SCAN+rVV10 is usually too narrow, so it needn't be nearer the real one than the gap without."], "caution": "Some of these results are doubtful; see the notes after them.", "structure": {"cell": {"a": 6.418}, "sites": [["In", "3c", 0, 0.5, 0.5], ["Ga", "1a", 0, 0, 0], ["Sb", "4e", 0.2409, 0.2409, 0.2409]], "relaxed_in": "r²SCAN+rVV10", "before_relaxation": {"source": "an ordered model of a disordered alloy, made by putting other elements into a structure from the Materials Project or the Crystallography Open Database and relaxing it with the learned potential PET-OMat", "space_group": "P-43m", "cell": {"a": 6.535}, "sites": [["In", "3c", 0, 0.5, 0.5], ["Ga", "1a", 0, 0, 0], ["Sb", "4e", 0.2414, 0.2414, 0.2414]]}}, "values": {"formation_energy_eV_per_atom": -0.19, "energy_above_hull_meV_per_atom": 12, "cohesive_energy_eV_per_atom": 2.96, "band_gap_eV": 0.11, "gap_is_direct": true, "least_direct_gap_eV": 0.11, "density_g_per_cm3": 5.66, "volume_Å3_per_atom": 33.04, "magnetic_order": "none", "formation_energy_with_spin_orbit_eV_per_atom": -0.192, "band_gap_with_spin_orbit_eV": 0.0, "dimensions_of_bonding": 3, "is_polar": false, "nearest_neighbours_Å": {"Ga–Sb": 2.68, "In–Sb": 2.81}, "neighbours": {"In": "4 Sb at 2.81 Å [tetrahedron]", "Ga": "4 Sb at 2.68 Å [tetrahedron]", "Sb": "1 Ga at 2.68 Å and 3 In at 2.81 Å"}, "lowest_mixture_of_other_formulas": [{"formula": "InSb", "space_group": "F-43m", "share_of_atoms": 0.75, "formation_energy_eV_per_atom": -0.201, "structure_is_from": "the Materials Project"}, {"formula": "GaSb", "space_group": "F-43m", "share_of_atoms": 0.25, "formation_energy_eV_per_atom": -0.206, "structure_is_from": "the Materials Project"}], "energy_above_that_mixture_meV_per_atom": 12}, "notes_on_the_results": {"notes": ["With a gap as narrow as this crystal's, r²SCAN+rVV10 can put the wrong valley lowest, as it does in Ge.", "Another structure of this formula, one from Alexandria in space group I-42m, lies 7 meV per atom below the crystal. That structure has a formation energy of −0.197 eV per atom and 33.0 Å³ per atom, and is listed with 8 atoms in its primitive cell. On its own mesh of k-points, that structure's gap is 0.1 eV in r²SCAN+rVV10 (a full calculation, which looks between those k-points, may find it up to 1 eV narrower, or closed).", "No moments survive from a start with parallel spins.", "The band gap is direct, at Γ.", "With spin–orbit coupling it has no gap, as the valence and conduction bands touch.", "In r²SCAN+rVV10, a gap as narrow as this crystal's is often half the real one, or less."]}, "run_times": {"relaxation_and_ground_state": ["The learned potential PET-MAD, first guess at the structure, which DFT may not use (8 atoms): 10 s on 4 vCPUs (Intel Xeon).", "r²SCAN+rVV10 single point, 5 runs (8 atoms): from 7 s (32 k-points, spin-polarised) to 11 s (54 k-points, spin-polarised, light settings) on 4 vCPUs (AMD EPYC), summing to 42 s.", "r²SCAN+rVV10 relaxation (8 atoms, 128 k-points, 4 steps): 11 s on 4 vCPUs (AMD EPYC).", "r²SCAN+rVV10 single point with band energies, 3 runs (8 atoms, 5×5×5 k-mesh): from 7 s (bands at 8 k-points) to 11 s (bands at 36 k-points) on 4 vCPUs (AMD EPYC), summing to 27 s.", "r²SCAN+rVV10+SOC single point with band energies (8 atoms, 54 k-points, bands at 8 k-points): 9 s on 16 vCPUs (AMD EPYC).", "Together these used 8.4 vCPU-minutes."]}}